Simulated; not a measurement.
{"material": "amorphous Si₁₄Ge₁₃Te₆₁Se₁₂", "family": "selector and phase-change alloys", "design": {"base": "Te", "second": "Se", "second_percent": 12, "third": "Ge", "third_percent": 13, "fourth": "Si", "fourth_percent": 14}, "nominal_atomic_percent": {"Ge": 13.0, "Se": 12.0, "Si": 14.0, "Te": 61.0}, "method": "One cell of this glass, which learned potentials quenched from the melt and DFT then relaxed. One cell's values scatter about the glass's. The melts were cooled under a load, which was chosen to bring six trial glasses near their measured densities. So fast a quench leaves more disorder than a real glass has, and the composition may really crystallise or unmix. VASP then calculated the cells in r²SCAN+rVV10 at one k-point, without spin. A cell counts as relaxed if no force is over 0.15 eV/Å. A learned potential proposes how the ions follow a strain or a field, and directions in which it slides are pinned. That can leave one cell's modulus a fifth too high. The moduli are Voigt's averages, an upper bound. Neighbours are counted within 0.4 Å of the sum of their covalent radii but not across four-membered rings, and their means are over the atoms. The mean bond length averages each kind of bond's median. The formation energy is from the elements' crystals and molecules, whose runs had their own cutoff and k-meshes, with no correction. The electrons' responses are plain r²SCAN's. The spectrum is of independent electrons on a finer mesh, with the empty bands raised by HSE06's shift. Tauc's line is fitted where α is 100,000 to 400,000 per cm. The index is at 1550 nm, from that spectrum alone. The index leaves out the defects' absorption, below the Tauc gap or under 0.25 eV in r²SCAN. A nearly gapless cell's index can be a fifth from the others'.", "check_against_measurements": {"summary": "Against measurements on chalcogenide films and glasses, this method's mean error, and its root-mean-square error in a change, were: density 3% low and 4% (32 cases, and 1 with no value); Young's modulus 14% low and 20% (32 cases); index 7% high and 11% (18 cases); dielectric constant κ 4% high and 24% (8 cases, and 2 with no value); Tauc gap 22% low and 29% (27 cases). Over amorphous materials of all sorts, they were 1% high and 2% for 50 bond lengths, and 1% high and 13% for 53 coordination numbers. Between like materials the Tauc gap did no better than predicting no change. There were too few cases to judge dielectric constant κ. No formation energy or thermal conductivity was compared.", "properties": {"density": {"bar": "met", "least_change_taken_as_resolved": "10%"}, "Young's modulus": {"bar": "missed, with an error in a change of 20%, against a bar of 13% and 44% for predicting no change", "least_change_taken_as_resolved": "22%"}, "refractive index": {"bar": "missed, with an error in a change of 11%, against a bar of 3.5% and 22% for predicting no change", "least_change_taken_as_resolved": "13%"}, "mean bond length": {"bar": "missed, with an error in a change of 2.7% among films, against a bar of 2% and 22% for predicting no change", "least_change_taken_as_resolved": "4%"}, "mean coordination number": {"bar": "missed, with an error in a change of 13% (15% among films), against a bar of 10% and 69% for predicting no change", "least_change_taken_as_resolved": "17%"}}, "failed": {"Tauc gap, between like materials": "an error in a change of 29%, against a bar of 9% and 24% for predicting no change"}}, "atoms_in_the_cell": {"Ge": 13, "Se": 12, "Si": 14, "Te": 61}, "density_g_per_cm3": 4.945, "youngs_modulus_gpa": 20.901, "mean_coordination": 2.58, "mean_bond_length_angstrom": 2.578, "formation_energy_ev_per_atom": -0.026, "static_dielectric_constant": 17.752, "refractive_index": 3.74, "tauc_gap_ev": 0.796, "bulk_modulus_gpa": 15.61, "shear_modulus_gpa": 8.184, "electronic_dielectric_constant": 11.445, "hse06_gap_between_levels_at_gamma_ev": 0.832, "failures": [], "structure_from_the_learned_potential": {"cubic_cell_side_angstrom": 14.958, "positions_angstrom": {"Ge": [[2.639, 7.882, 4.121], [5.012, 10.016, 8.388], [1.991, 5.222, 1.692], [7.373, 10.638, 12.122], [11.261, 2.973, 2.948], [11.643, 0.756, 4.031], [14.883, 2.289, 3.38], [7.81, 8.997, 0.577], [9.118, 8.801, 11.756], [10.237, 4.233, 12.872], [8.77, 13.661, 7.562], [1.903, 14.293, 11.003], [2.073, 14.584, 5.132]], "Se": [[11.113, 4.854, 10.72], [9.03, 11.889, 9.407], [13.739, 0.235, 2.919], [13.652, 3.281, 8.569], [5.071, 3.923, 10.424], [8.397, 3.283, 8.968], [2.575, 1.313, 9.848], [8.278, 2.119, 5.455], [4.985, 2.089, 7.142], [6.686, 5.208, 6.156], [13.913, 2.409, 12.19], [6.209, 0.627, 10.34]], "Si": [[0.504, 8.375, 7.212], [7.882, 12.889, 0.347], [8.643, 10.418, 7.716], [4.761, 13.132, 2.491], [4.393, 1.843, 11.083], [13.294, 0.275, 11.545], [2.574, 7.404, 7.92], [8.486, 3.965, 6.781], [6.184, 3.096, 5.442], [14.717, 5.316, 8.819], [6.252, 2.515, 9.037], [12.474, 3.039, 10.508], [13.727, 8.708, 10.566], [10.167, 6.389, 4.278]], "Te": [[11.801, 9.964, 3.168], [0.516, 9.253, 4.855], [12.092, 4.897, 14.563], [3.572, 8.315, 10.016], [3.288, 9.271, 1.866], [9.238, 4.669, 2.675], [8.103, 5.635, 13.619], [9.128, 1.877, 12.661], [12.246, 2.386, 0.612], [8.659, 12.763, 12.929], [10.519, 5.387, 6.619], [7.662, 6.789, 10.941], [14.365, 10.208, 12.498], [11.229, 8.984, 10.076], [6.932, 1.426, 2.055], [5.876, 9.384, 13.868], [4.293, 5.303, 0.409], [1.607, 0.013, 13.521], [2.464, 14.167, 2.544], [11.23, 12.951, 6.51], [6.982, 7.209, 2.281], [2.008, 8.018, 13.708], [10.231, 13.592, 3.601], [8.496, 11.097, 1.976], [5.729, 11.881, 10.368], [13.207, 4.038, 4.327], [1.45, 2.101, 5.487], [2.929, 11.861, 10.8], [4.945, 3.101, 3.286], [2.758, 5.372, 13.08], [3.831, 1.76, 13.537], [6.953, 3.072, 14.124], [4.296, 7.916, 6.148], [5.408, 13.291, 0.055], [2.151, 4.908, 8.126], [14.733, 10.201, 8.76], [12.462, 7.272, 3.535], [8.597, 8.376, 4.44], [14.731, 6.44, 11.1], [12.027, 11.671, 11.983], [2.122, 5.318, 4.261], [3.962, 13.757, 6.685], [13.598, 6.731, 7.123], [14.592, 14.083, 9.742], [6.393, 14.387, 3.929], [7.261, 8.409, 8.391], [2.434, 11.405, 6.182], [12.949, 13.809, 13.582], [2.124, 11.302, 14.942], [0.434, 7.255, 0.915], [10.026, 8.378, 14.188], [9.452, 14.75, 1.005], [10.687, 9.681, 6.483], [0.156, 12.982, 5.849], [11.154, 0.873, 10.283], [1.038, 2.888, 1.094], [5.048, 10.766, 3.399], [13.003, 10.182, 0.701], [11.931, 0.781, 6.574], [0.094, 11.844, 1.699], [7.231, 11.815, 6.223]]}}, "structure_relaxed_by_dft": {"cubic_cell_side_angstrom": 15.009, "positions_angstrom": {"Ge": [[2.492, 8.014, 4.136], [4.886, 10.092, 8.359], [1.992, 5.142, 1.612], [7.421, 10.693, 12.11], [11.26, 3.043, 2.923], [11.616, 0.824, 4.043], [14.914, 2.33, 3.399], [7.83, 8.984, 0.459], [9.101, 8.805, 11.65], [10.252, 4.257, 12.908], [8.738, 13.771, 7.701], [1.962, 14.324, 11.081], [2.138, 14.723, 5.084]], "Se": [[11.15, 4.821, 10.733], [9.001, 11.875, 9.429], [13.784, 0.247, 3.053], [13.722, 3.257, 8.628], [5.136, 3.886, 10.427], [8.437, 3.219, 8.901], [2.53, 1.353, 9.968], [8.266, 2.221, 5.338], [5.006, 2.063, 7.098], [6.607, 5.235, 6.179], [13.999, 2.379, 12.249], [6.206, 0.575, 10.259]], "Si": [[0.42, 8.39, 7.199], [8.048, 12.865, 0.291], [8.555, 10.457, 7.677], [4.965, 13.14, 2.549], [4.434, 1.807, 11.102], [13.405, 0.218, 11.653], [2.516, 7.431, 7.894], [8.447, 4.013, 6.745], [6.151, 3.123, 5.4], [14.736, 5.315, 8.848], [6.28, 2.486, 8.994], [12.536, 3.014, 10.578], [13.753, 8.716, 10.664], [10.129, 6.505, 4.28]], "Te": [[11.957, 10.225, 3.58], [0.353, 9.348, 4.842], [12.186, 4.873, 14.548], [3.541, 8.342, 9.993], [3.776, 9.108, 1.959], [9.26, 4.796, 2.612], [8.071, 5.657, 13.602], [9.105, 1.902, 12.745], [12.138, 2.366, 0.552], [8.688, 12.865, 12.871], [10.455, 5.476, 6.623], [7.601, 6.814, 10.847], [14.341, 9.97, 12.767], [11.275, 9.167, 10.107], [6.96, 1.462, 2.041], [5.876, 9.404, 13.802], [4.313, 5.219, 0.362], [1.656, 14.949, 13.594], [2.761, 14.346, 2.518], [11.218, 13.165, 6.682], [7.0, 7.238, 2.221], [2.099, 7.923, 13.674], [10.257, 13.656, 3.632], [8.909, 11.003, 1.714], [5.809, 11.889, 10.299], [13.255, 4.117, 4.27], [1.441, 2.173, 5.499], [3.023, 11.9, 10.811], [4.887, 3.023, 3.24], [2.862, 5.319, 13.032], [4.015, 1.553, 13.577], [6.915, 3.092, 14.124], [4.243, 7.946, 6.094], [5.556, 13.205, 0.103], [2.138, 4.94, 8.176], [14.729, 10.209, 8.796], [12.414, 7.446, 3.598], [8.544, 8.481, 4.381], [14.732, 6.418, 11.126], [12.127, 11.681, 12.302], [2.212, 5.43, 4.174], [3.74, 13.88, 6.934], [13.618, 6.687, 7.104], [14.687, 13.972, 9.886], [6.615, 14.415, 3.917], [7.132, 8.462, 8.324], [2.26, 11.536, 6.368], [13.105, 13.863, 13.75], [2.247, 11.008, 0.351], [0.498, 7.167, 0.803], [9.993, 8.23, 14.057], [9.546, 14.776, 1.036], [10.574, 9.592, 6.524], [0.116, 13.157, 5.593], [11.249, 0.814, 10.395], [0.989, 2.808, 1.072], [5.266, 10.818, 3.615], [12.993, 10.764, 1.084], [11.815, 0.899, 6.618], [0.325, 12.024, 1.967], [7.085, 11.992, 6.338]]}}, "run_times": ["melt and quench on a learned NEP in LAMMPS, and an anneal on PET-MAD-S 1.6, 6 runs (100 atoms): 675 to 1,459 s each on 4 vCPUs (AMD EPYC, Intel Xeon).", "r²SCAN+rVV10 relaxation in VASP, 6 runs (100 atoms): 769 to 1,402 s each on 16 vCPUs (AMD EPYC, Intel Xeon).", "r²SCAN response to a field in VASP, 2 runs (100 atoms): 1,518 to 1,763 s each on 16 vCPUs (Intel Xeon).", "r²SCAN+rVV10 force constants in VASP, 2 runs (100 atoms): 580 to 800 s each on 16 vCPUs (Intel Xeon).", "r²SCAN+rVV10 elastic constants in VASP, 6 runs (100 atoms): 753 to 1,053 s each on 16 vCPUs (AMD EPYC, Intel Xeon).", "HSE06 levels in VASP, 4 runs (100 atoms): 147 to 191 s each on 16 vCPUs (AMD EPYC, Intel Xeon).", "r²SCAN optical spectrum in VASP, 4 runs (100 atoms): 435 to 524 s each on 16 vCPUs (AMD EPYC, Intel Xeon).", "r²SCAN response to a field in VASP, with no result, 2 runs: 70 to 72 s each on 16 vCPUs (Intel Xeon)."]}